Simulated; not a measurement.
{"material": "Fm-3m VN(100) on P6/mmm AlB₂(10-12)", "family": "joints between two conductors", "design": {"substrate": "AlB2", "film": "VN", "fit": 1}, "method": "One abrupt interface between two stoichiometric slabs in vacuum, at 0 K, with the film strained to the substrate. Indices are on the axes of each space group's standard setting. Each crystal was relaxed beforehand in r²SCAN+rVV10 in VASP. The learned potential PET-MAD ranked its faces and endings, and with D3 chose the arrangement, and but for magnetic metals and some other magnets set the film's thinning and inner displacements and each slab's far face, which DFT holds as they are. r²SCAN+rVV10 in our DFT code (PAW, 480 eV, dipole correction) relaxed up to 6 Å on each side of the interface, and the same atoms of each slab alone, for up to three pairs of endings. The values are those of the pair with the highest work of separation less the cost of its two cuts, which is the potential's less what the bare slabs gain in DFT.", "check_against_measurements": {"summary": "The works were compared with published values for 30 pairs. The 6 pairs of solid elements, whose values rest on estimated surface energies, were 0.27 J/m² off (root mean square), but the 24 of a metal on a carbide, nitride or boride, mostly measured as liquid drops and then raised by 28% (the median by which the solid metals' calculated surface energies exceed their liquids' measured surface tensions), were 1.3 J/m² too high on average, and their differences hardly beat predicting none (1.15 against 1.26 J/m²). The work functions of 41 faces, nearly all of elements, were 0.31 eV off, and 0.11 eV too low on average. Works between other compounds, and the distance, are unchecked. About a fifth of the library was added after this comparison: most of its magnets, ordered alloys and semimetals, every crystal of over 24 atoms, and those with Pr, Nd or a noble gas.", "properties": {"work of separation": {"bar": "missed, with an error in a change of 1.18 J/m², against a bar of 0.45 and 1.44 for predicting no change", "least_change_taken_as_resolved": "1.45 J/m²"}, "contact potential": {"bar": "missed, with an error in a change of 0.41 eV, against a bar of 0.30 and 0.82 for predicting no change", "least_change_taken_as_resolved": "0.45 eV"}}}, "warnings": ["VN is taken to have no magnetic order, and so has no spin here, whether or not r²SCAN would give it a moment.", "Nothing tests how far the two crystals would react in time, or whether this interface could be grown. Other faces, endings or oxygen contents can give very different values."], "caution": "Some of these results are doubtful; see the notes after them.", "substrate": {"formula": "AlB2", "space_group": "P6/mmm", "lattice_lengths_A": [2.988, 2.988, 3.265], "face": "(10-12)", "cells_in_the_ending": 1, "outer_planes_before_relaxing": "Al, B at 0.5 Å, B at 0.9 Å, Al at 1.4 Å", "on_the_relaxed_bare_face": "each element's outermost atom lies at a depth of 0.0 Å for Al and 0.4 Å for B", "bare_work_function_eV": 3.88}, "film": {"formula": "VN", "space_group": "Fm-3m", "lattice_lengths_A": [4.099, 4.099, 4.099], "face": "(100)", "cells_in_the_ending": 1, "outer_planes_before_relaxing": "VN, VN at 2.0 Å", "on_the_relaxed_bare_face": "each element's outermost atom lies at a depth of 0.0 Å for N and 0.3 Å for V", "note": "The lattice lengths are the unstrained crystal's, and the bare levels the strained film's.", "bare_work_function_eV": 3.78}, "fit": "9 cells of VN(100) on 4 of AlB₂(10-12), with [01-1] along [5-4-1-3], in 73.1 Å² and 204 atoms; the film is strained by −0.5% and −2.8% in the plane and +1.2% along its normal", "values": {"work_of_separation_J_per_m2": 1.3, "shortest_distance_across_A": 1.99, "contact_potential_eV": -0.1}, "standard_errors": {"work_of_separation_J_per_m2": 0.03, "contact_potential_eV": 0.57, "shortest_distance_across_A": 0.23}, "definitions": {"work_of_separation_J_per_m2": "The energy to part the interface into two relaxed slabs, with the film still strained.", "shortest_distance_across_A": "The shortest distance between an atom of the substrate and one of the film.", "contact_potential_eV": "The film's work function less the substrate's, on the bare faces that join.", "standard_errors": "Rough allowances for tied endings, a field in a slab, charge in r²SCAN's bands or a semimetal's gap on the k-mesh. They aren't statistical, and leave out the method's own error."}, "search": ["the learned potential PET-MAD, with D3's dispersion, relaxed 32 placings of 2 pairs of endings, and has a work of separation of 1.57 J/m² for this one", "AlB₂ ends, before relaxing and in one cell of its face, in Al, B at 0.5 Å, B at 0.9 Å, Al at 1.4 Å", "VN ends, before relaxing and in one cell of its face, in VN, VN at 2.0 Å"], "other_endings": ["in the same DFT with AlB₂ ending in B, B at 0.5 Å, Al at 0.9 Å, B at 1.4 Å, which ranks 0.05 J/m² behind: contact potential −1.23 eV and work of separation 1.36 J/m², with a bare work function of 5.02 eV for AlB₂ and N–B nearest across (its joined cell's furthest atom, of Al, moved 0.63 Å)", "another pair of endings ties with the first, in this ranking or in the potential's alone, so its values could have come first"], "bonding": "shortest distance across 1.99 Å (N–Al, the film's atom first); contacts within 1.17 times their covalent radii and 0.7 Å of both atoms' shortest: N–Al 5.5 per nm² at 1.99–2.04 Å, V–Al 10.9 per nm² at 2.56–3.18 Å", "structure": {"cell_A": [[5.977, 6.119, 0.0], [-5.977, 6.119, 0.0], [0.0, 0.0, 35.84]], "symbols": "B B Al B B Al B B Al B B Al B B Al B B Al B B Al B B Al B B Al B B Al B B Al B B Al B B Al B B Al B B Al B B Al B B Al B B Al B B Al B B Al B B Al B B Al B B Al B B Al B B Al B B Al B B Al B B Al B B Al B B Al B B Al B B Al V N V N V N V N V N V N V N V N V N V N V N V N V N V N V N V N V N V N V N V N V N V N V N V N V N V N V N V N V N V N V N V N V N V N V N V N V N V N V N V N V N V N V N V N V N V N V N V N V N V N V N V N V N V N", "substrate_atoms": 96, "positions_from_the_learned_potential_A": [[-0.0, 10.69, 6.58], [4.48, 5.34, 6.83], [-1.5, 9.21, 7.26], [-1.5, 6.89, 7.69], [-2.99, 7.56, 8.19], [-0.0, 11.43, 8.65], [0.0, 8.98, 9.18], [-1.49, 9.72, 9.62], [-1.5, 7.42, 10.02], [4.48, 5.09, 10.48], [2.99, 5.81, 10.96], [0.0, 9.6, 11.41], [-0.0, 7.27, 11.87], [-1.5, 7.99, 12.35], [4.47, 5.66, 12.79], [-1.5, 9.48, 13.22], [2.98, 4.09, 13.68], [0.0, 7.89, 14.16], [-0.0, 11.62, 14.56], [-1.51, 6.2, 15.11], [-1.61, 9.98, 15.59], [-1.52, 7.75, 15.94], [-3.04, 8.39, 16.29], [-3.06, 6.14, 16.77], [2.98, 4.57, 6.58], [1.49, 5.34, 6.83], [1.49, 3.09, 7.26], [-4.49, 6.89, 7.69], [-0.0, 1.44, 8.19], [2.99, 5.31, 8.65], [-2.99, 8.98, 9.18], [1.49, 3.6, 9.62], [-4.48, 7.42, 10.02], [1.5, 5.09, 10.48], [0.0, 5.81, 10.96], [2.99, 3.48, 11.41], [-2.99, 7.27, 11.87], [1.49, 1.89, 12.32], [1.49, 5.68, 12.81], [1.5, 3.36, 13.22], [0.01, 4.09, 13.68], [-2.99, 7.84, 14.12], [2.98, 5.52, 14.63], [-4.48, 6.23, 14.92], [1.49, 3.79, 15.62], [1.49, 1.56, 15.81], [0.05, 2.27, 16.29], [-5.89, 6.15, 16.78], [-2.99, 4.57, 6.58], [-4.49, 5.34, 6.83], [1.49, 9.21, 7.26], [1.49, 6.89, 7.69], [-0.0, 7.56, 8.19], [-2.99, 5.31, 8.65], [2.99, 8.98, 9.18], [1.49, 9.72, 9.62], [1.49, 7.42, 10.02], [-4.48, 5.09, 10.48], [0.0, 11.93, 10.96], [-2.99, 3.48, 11.41], [2.99, 7.27, 11.87], [1.49, 7.98, 12.35], [-4.48, 5.65, 12.74], [1.5, 9.47, 13.22], [-0.0, 10.2, 13.63], [2.98, 7.89, 14.16], [-2.98, 5.5, 14.56], [1.5, 6.25, 15.14], [1.49, 10.06, 15.56], [1.49, 7.86, 16.06], [-0.06, 8.62, 16.3], [0.0, 6.46, 16.82], [-0.0, 4.57, 6.58], [-1.5, 5.34, 6.83], [-1.5, 3.09, 7.26], [4.48, 6.89, 7.69], [2.99, 7.56, 8.19], [-0.0, 5.31, 8.65], [0.0, 2.86, 9.18], [-1.49, 3.6, 9.62], [4.48, 7.42, 10.02], [-1.49, 5.09, 10.48], [-2.99, 5.81, 10.96], [-0.0, 3.48, 11.41], [-0.0, 1.15, 11.87], [-1.49, 1.87, 12.35], [-1.48, 5.66, 12.79], [-1.49, 3.36, 13.22], [-2.98, 4.08, 13.63], [-0.01, 1.72, 14.12], [0.01, 5.52, 14.63], [4.5, 6.2, 15.11], [-1.38, 3.85, 15.59], [-1.47, 1.63, 15.94], [3.06, 8.62, 16.31], [2.99, 6.45, 16.82], [-2.53, 5.31, 29.0], [-2.53, 7.35, 29.26], [-4.52, 5.3, 27.19], [-2.53, 5.3, 27.06], [-2.53, 5.31, 25.01], [-4.53, 5.31, 25.01], [-4.48, 5.56, 23.07], [-2.49, 5.5, 22.91], [-2.47, 5.46, 20.71], [-4.47, 5.5, 20.9], [-4.48, 5.3, 18.87], [-2.51, 5.54, 18.62], [-0.54, 7.35, 29.0], [-0.54, 9.39, 29.26], [-2.53, 7.34, 27.19], [-0.54, 7.34, 27.06], [-0.54, 7.35, 25.01], [-2.53, 7.35, 25.01], [-2.46, 7.57, 23.08], [-0.5, 7.45, 22.93], [-0.52, 7.39, 20.75], [-2.49, 7.5, 20.93], [-2.51, 7.71, 18.94], [-0.48, 7.46, 18.8], [1.45, 9.39, 29.0], [-4.52, 5.31, 29.26], [-0.54, 9.38, 27.19], [1.45, 9.38, 27.06], [1.45, 9.39, 25.01], [-0.54, 9.39, 25.01], [-0.47, 9.47, 23.06], [1.51, 9.58, 22.91], [1.47, 9.58, 20.78], [-0.5, 9.47, 20.9], [-0.44, 9.54, 18.83], [1.51, 9.53, 18.72], [-0.54, 3.27, 29.0], [-0.54, 5.31, 29.26], [-2.53, 3.26, 27.19], [-0.54, 3.26, 27.06], [-0.54, 3.27, 25.01], [-2.53, 3.27, 25.01], [-2.46, 3.53, 23.08], [-0.5, 3.36, 22.92], [-0.52, 3.35, 20.81], [-2.5, 3.45, 20.9], [-2.51, 3.38, 18.83], [-0.5, 3.46, 18.75], [1.45, 5.31, 29.0], [1.45, 7.35, 29.26], [-0.54, 5.3, 27.19], [1.45, 5.3, 27.06], [1.45, 5.31, 25.01], [-0.54, 5.31, 25.01], [-0.47, 5.42, 23.07], [1.53, 5.5, 22.94], [1.54, 5.42, 20.79], [-0.47, 5.42, 20.96], [-0.56, 5.34, 18.96], [1.51, 5.5, 18.83], [3.44, 7.35, 29.0], [-2.53, 3.27, 29.26], [1.45, 7.34, 27.19], [3.45, 7.34, 27.06], [3.44, 7.35, 25.01], [1.45, 7.35, 25.01], [1.48, 7.59, 23.07], [3.48, 7.54, 22.93], [3.52, 7.59, 20.77], [1.5, 7.5, 20.94], [1.52, 7.66, 18.99], [3.5, 7.47, 18.8], [-4.53, 7.35, 29.0], [1.45, 3.27, 29.26], [-0.54, 1.22, 27.19], [-4.52, 7.34, 27.06], [-4.53, 7.35, 25.01], [-0.54, 1.23, 25.01], [-0.49, 1.28, 23.06], [-4.47, 7.54, 22.95], [-4.49, 7.58, 20.79], [-0.49, 1.31, 20.92], [-0.47, 1.6, 18.93], [-4.48, 7.52, 18.85], [-2.53, 9.39, 29.0], [3.45, 5.31, 29.26], [1.45, 3.26, 27.19], [-2.53, 9.38, 27.06], [-2.53, 9.39, 25.01], [1.45, 3.27, 25.01], [1.46, 3.53, 23.09], [-2.49, 9.57, 22.93], [-2.48, 9.57, 20.81], [1.49, 3.44, 20.96], [1.52, 3.44, 18.96], [-2.45, 9.57, 18.74], [-0.54, 11.43, 29.0], [-0.54, 1.23, 29.26], [3.44, 5.3, 27.19], [-0.54, 11.42, 27.06], [-0.54, 11.43, 25.01], [3.44, 5.31, 25.01], [3.56, 5.57, 23.08], [-0.47, 11.51, 22.89], [-0.48, 11.46, 20.7], [3.51, 5.5, 20.94], [3.55, 5.32, 18.94], [-0.46, 11.65, 18.62]], "relaxed_positions_A": [[-0.0, 10.69, 6.58], [4.48, 5.34, 6.83], [-1.5, 9.21, 7.26], [-1.5, 6.89, 7.69], [-2.99, 7.56, 8.19], [-0.0, 11.43, 8.65], [0.0, 8.98, 9.18], [-1.49, 9.72, 9.62], [-1.5, 7.42, 10.02], [4.48, 5.09, 10.48], [2.99, 5.81, 10.96], [0.0, 9.6, 11.41], [0.0, 7.27, 11.87], [-1.5, 8.0, 12.31], [4.47, 5.64, 12.85], [-1.51, 9.48, 13.24], [2.97, 4.08, 13.73], [-0.04, 7.98, 14.2], [0.0, 11.64, 14.61], [-1.5, 6.26, 15.09], [-1.94, 9.93, 17.05], [-1.5, 7.82, 15.92], [-3.05, 8.31, 16.41], [-3.05, 6.1, 16.91], [2.98, 4.57, 6.58], [1.49, 5.34, 6.83], [1.49, 3.09, 7.26], [-4.49, 6.89, 7.69], [-0.0, 1.44, 8.19], [2.99, 5.31, 8.65], [-2.99, 8.98, 9.18], [1.49, 3.6, 9.62], [-4.48, 7.42, 10.02], [1.5, 5.09, 10.48], [0.0, 5.81, 10.96], [2.99, 3.48, 11.41], [-2.99, 7.27, 11.87], [1.49, 1.89, 12.32], [1.49, 5.68, 12.83], [1.49, 3.37, 13.23], [0.02, 4.08, 13.73], [-2.96, 7.9, 14.18], [2.98, 5.57, 14.65], [-4.48, 6.28, 14.91], [1.49, 3.8, 15.66], [1.49, 1.53, 15.89], [0.06, 2.19, 16.42], [-5.91, 6.1, 16.91], [-2.99, 4.57, 6.58], [-4.49, 5.34, 6.83], [1.49, 9.21, 7.26], [1.49, 6.89, 7.69], [-0.0, 7.56, 8.19], [-2.99, 5.31, 8.65], [2.99, 8.98, 9.18], [1.49, 9.72, 9.62], [1.49, 7.42, 10.02], [-4.48, 5.09, 10.48], [0.0, 11.93, 10.96], [-2.99, 3.48, 11.41], [2.99, 7.27, 11.87], [1.49, 7.99, 12.33], [-4.48, 5.65, 12.77], [1.5, 9.48, 13.22], [-0.01, 10.2, 13.67], [3.03, 7.98, 14.2], [-2.99, 5.52, 14.61], [1.49, 6.37, 15.14], [1.49, 10.13, 15.63], [1.49, 7.93, 16.19], [-0.09, 8.65, 16.44], [-0.06, 6.39, 16.78], [-0.0, 4.57, 6.58], [-1.5, 5.34, 6.83], [-1.5, 3.09, 7.26], [4.48, 6.89, 7.69], [2.99, 7.56, 8.19], [-0.0, 5.31, 8.65], [0.0, 2.86, 9.18], [-1.49, 3.6, 9.62], [4.48, 7.42, 10.02], [-1.49, 5.09, 10.48], [-2.99, 5.81, 10.96], [0.0, 3.48, 11.41], [0.0, 1.15, 11.87], [-1.49, 1.88, 12.31], [-1.48, 5.64, 12.85], [-1.48, 3.36, 13.24], [-2.98, 4.08, 13.67], [-0.03, 1.78, 14.18], [0.01, 5.57, 14.65], [4.49, 6.26, 15.09], [-1.04, 3.81, 17.05], [-1.49, 1.7, 15.92], [3.08, 8.65, 16.44], [3.04, 6.39, 16.78], [-2.49, 5.61, 29.3], [-2.49, 7.65, 29.57], [-4.48, 5.61, 27.5], [-2.49, 5.61, 27.36], [-2.49, 5.61, 25.32], [-4.48, 5.61, 25.32], [-4.48, 5.61, 23.35], [-2.5, 5.6, 23.19], [-2.47, 5.64, 20.93], [-4.48, 5.62, 21.18], [-4.48, 5.49, 19.14], [-2.52, 5.64, 18.83], [-0.5, 7.65, 29.3], [-0.49, 9.69, 29.57], [-2.49, 7.65, 27.5], [-0.49, 7.65, 27.36], [-0.5, 7.65, 25.32], [-2.49, 7.65, 25.32], [-2.48, 7.62, 23.35], [-0.49, 7.66, 23.22], [-0.48, 7.63, 21.04], [-2.48, 7.65, 21.19], [-2.6, 7.76, 19.19], [-0.54, 7.59, 19.01], [1.49, 9.69, 29.3], [-4.48, 5.62, 29.57], [-0.5, 9.69, 27.5], [1.5, 9.69, 27.36], [1.5, 9.69, 25.32], [-0.5, 9.69, 25.32], [-0.5, 9.7, 23.34], [1.5, 9.68, 23.21], [1.5, 9.78, 21.02], [-0.49, 9.7, 21.18], [-0.38, 9.51, 19.17], [1.5, 9.64, 18.94], [-0.5, 3.57, 29.3], [-0.49, 5.62, 29.57], [-2.49, 3.57, 27.5], [-0.49, 3.57, 27.36], [-0.5, 3.57, 25.32], [-2.49, 3.57, 25.32], [-2.49, 3.58, 23.34], [-0.5, 3.56, 23.21], [-0.52, 3.57, 21.03], [-2.5, 3.58, 21.18], [-2.6, 3.39, 19.17], [-0.56, 3.62, 18.98], [1.49, 5.61, 29.3], [1.5, 7.65, 29.57], [-0.5, 5.61, 27.5], [1.5, 5.61, 27.36], [1.5, 5.61, 25.32], [-0.5, 5.61, 25.32], [-0.54, 5.62, 23.35], [1.5, 5.61, 23.24], [1.5, 5.58, 21.07], [-0.49, 5.6, 21.23], [-0.5, 5.62, 19.17], [1.49, 5.6, 19.06], [3.49, 7.65, 29.3], [-2.49, 3.58, 29.57], [1.5, 7.65, 27.5], [3.49, 7.65, 27.36], [3.49, 7.65, 25.32], [1.5, 7.65, 25.32], [1.49, 7.62, 23.34], [3.48, 7.65, 23.22], [3.47, 7.62, 21.05], [1.5, 7.66, 21.2], [1.49, 7.66, 19.24], [3.53, 7.59, 19.01], [-4.48, 7.65, 29.3], [1.5, 3.58, 29.57], [-0.5, 1.53, 27.5], [-4.48, 7.65, 27.36], [-4.48, 7.65, 25.32], [-0.5, 1.53, 25.32], [-0.51, 1.51, 23.34], [-4.48, 7.66, 23.23], [-4.48, 7.6, 21.09], [-0.51, 1.53, 21.19], [-0.39, 1.65, 19.19], [-4.48, 7.64, 19.04], [-2.49, 9.69, 29.3], [3.49, 5.62, 29.57], [1.5, 3.57, 27.5], [-2.49, 9.69, 27.36], [-2.49, 9.69, 25.32], [1.5, 3.57, 25.32], [1.5, 3.59, 23.33], [-2.49, 9.68, 23.21], [-2.47, 9.69, 21.03], [1.5, 3.54, 21.21], [1.5, 3.55, 19.26], [-2.43, 9.74, 18.98], [-0.5, 11.73, 29.3], [-0.49, 1.54, 29.57], [3.49, 5.61, 27.5], [-0.49, 11.73, 27.36], [-0.5, 11.73, 25.32], [3.49, 5.61, 25.32], [3.52, 5.61, 23.35], [-0.48, 11.72, 23.19], [-0.52, 11.76, 20.93], [3.48, 5.6, 21.22], [3.49, 5.62, 19.17], [-0.46, 11.76, 18.82]], "largest_force_eV_per_A": 0.071}, "notes_on_the_results": {"warnings": ["The joined cell has rearranged, moving an atom of Al in AlB₂ by 1.6 Å, and another search could end elsewhere.", "The crystals have begun to react or mix, and the values include that. These atoms have lost at least half of their shortest bonds to their own crystal, and are bonded to the other: 2 Al of AlB₂ (from B to N).", "Alone, the slab of AlB₂ has rearranged, moving an atom of Al by 1.6 Å. Its bare levels are that slab's, and the work is measured against it."]}, "run_times": ["structure search with the learned potential PET-MAD and D3 (204 atoms): 500 s on 16 vCPUs (AMD EPYC).", "r²SCAN+rVV10 relaxation of a slab in our DFT code, 9 runs (96 to 204 atoms): 59 to 1,109 s each on 16 vCPUs (AMD EPYC, Intel Xeon).", "r²SCAN+rVV10 single point of a slab in our DFT code, 5 runs (96 to 204 atoms): 34 to 232 s each on 16 vCPUs (AMD EPYC, Intel Xeon)."]}